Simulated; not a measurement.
{"formula": "Gd2PbAt2", "space_group": "P-3m1", "property": "relaxed structure and formation energy", "method": {"name": "r²SCAN+rVV10", "program": "dft", "known_error": "On layered crystals in our tests, it missed measured formation enthalpies by 0.08 eV per atom and volumes by 1.9% on average."}, "notes": ["DFT took every step of the relaxation. No distortion of lower symmetry was looked for, except any that an order of spins or orbitals brings, so the crystal may be unstable against one.", "The values with spin–orbit coupling rest on a further run, with no atom moved and the spins started along c. All the others leave it out. In our tests on four compounds of Pb, formation energies lay 0.12 eV per atom below measured enthalpies on average without the coupling, and 0.03 below with it.", "The hull is built from a list of measured and predicted phases of these elements, in the same method. Most of those were relaxed by a learned potential and then loosely by DFT, which in a few left the potential's cell as it was.", "Our list of phases has no other structure of this formula, so none was compared.", "Nearly all the compounds of At from which the hull is built are copies of like elements' compounds, so a missing competing phase is likelier than usual.", "Spin–orbit coupling, left out unless a result names it, is strong in At. In our r²SCAN tests it raised four astatides' formation energies by 0.2 eV per At atom, lowered KAtF₄'s by as much, and narrowed the astatides' gaps by up to 0.9 eV.", "Astatine has no stable isotope, so this crystal is radioactive.", "Without spin–orbit coupling, the gap in r²SCAN+rVV10 of a compound of Pb, Bi or Po can be far wider than the real one, as it is in PbTe and Bi₂Te₃.", "With spin–orbit coupling a gap in r²SCAN+rVV10 is usually too narrow, so it needn't be nearer the real one than the gap without.", "r²SCAN+rVV10 can choose the wrong magnetic order, or give one to a crystal that really has none."], "structure": {"cell": {"a": 4.461, "c": 10.98}, "sites": [["Gd", "2d", "1/3", "2/3", 0.1556], ["Pb", "1a", 0, 0, 0], ["At", "2d", "1/3", "2/3", 0.6583]], "relaxed_in": "r²SCAN+rVV10", "before_relaxation": {"source": "a guess, made by putting other elements into another crystal's structure, with its cell estimated from like compounds, by learned potentials and a fit to DFT's volumes", "space_group": "P-3m1", "cell": {"a": 4.457, "c": 11.416}, "sites": [["Gd", "2d", "1/3", "2/3", 0.155], ["Pb", "1a", 0, 0, 0], ["At", "2d", "1/3", "2/3", 0.675]]}}, "values": {"formation_energy_eV_per_atom": -1.069, "energy_above_hull_meV_per_atom": 0, "band_gap_eV": 0.25, "gap_is_direct": false, "least_direct_gap_eV": 0.66, "density_g_per_cm3": 8.26, "volume_Å3_per_atom": 37.85, "magnetic_order": "antiferromagnetic", "kind_of_order_is_decided_in_this_method": true, "net_moment_μB_per_formula_unit": 0.0, "formation_energy_with_spin_orbit_eV_per_atom": -1.009, "band_gap_with_spin_orbit_eV": 0.0, "dimensions_of_bonding": 2, "is_polar": false, "nearest_neighbours_Å": {"Gd–Pb": 3.09, "Gd–At": 3.29}, "neighbours": {"Gd": "3 Pb at 3.09 Å and 3 At at 3.29 Å", "Pb": "6 Gd at 3.09 Å [octahedron]", "At": "3 Gd at 3.29 Å"}, "lowest_mixture_of_other_formulas": [{"formula": "Gd5Pb4", "space_group": "Pnma", "share_of_atoms": 0.45, "formation_energy_eV_per_atom": -0.723, "structure_is_by_analogy": true}, {"formula": "GdAt3", "space_group": "R-3", "share_of_atoms": 0.4, "formation_energy_eV_per_atom": -1.312, "structure_is_by_analogy": true}, {"formula": "GdAt2", "space_group": "R3m", "share_of_atoms": 0.15, "formation_energy_eV_per_atom": -1.262, "structure_is_by_analogy": true}], "energy_above_that_mixture_meV_per_atom": -30}, "notes_on_the_results": {"notes": ["The strongest bonds, judged by their lengths, form layers, and the shortest contact between those is At–At at 4.33 Å.", "The formation energy is relative to ferromagnetic hcp Gd, fcc Pb and solid At₂ (a calculated form, as the solid has never been made).", "The relaxed crystal is itself among the listed phases, one built by analogy with a form of PbGd₂I₂.", "The band gap is indirect, from Γ to M. The least direct gap lies at M.", "With spin–orbit coupling it has no gap, as the valence and conduction bands overlap by at least 0.14 eV."]}, "run_times": {"relaxation_and_ground_state": ["r²SCAN+rVV10 single point, 4 runs (5 atoms, spin-polarised): from 24 s (243 k-points, light settings) to 42 s (50 k-points) on 4 vCPUs, summing to 2.2 min.", "r²SCAN+rVV10 single point, 6 runs (10 atoms, 128 k-points, spin-polarised, light settings): 12 to 35 s each on 16 vCPUs, summing to 2.4 min.", "r²SCAN+rVV10 relaxation, 3 runs (5 atoms, spin-polarised): from 46 s (605 k-points, 2 steps) to 2.7 min (243 k-points, 22 steps) on 16 vCPUs, summing to 6.0 min.", "r²SCAN+rVV10 single point with band energies (5 atoms, 243 k-points, bands at 70 k-points, spin-polarised): 18 s on 16 vCPUs (AMD EPYC).", "r²SCAN+rVV10 single point with band energies, 2 runs (5 atoms, bands at 8 k-points, spin-polarised): 38 s (72 k-points) and 1.9 min (243 k-points) on 4 vCPUs.", "r²SCAN+rVV10+SOC single point with band energies (5 atoms, 72 k-points, bands at 8 k-points): 3.0 min on 4 vCPUs (AMD EPYC).", "Together these used 2.8 vCPU-hours."]}}